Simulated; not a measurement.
{"subject": "Diffusion of Pd along the Σ9 (114)[1-10] symmetric tilt boundary of Cu (fcc)", "series": ["Solutes and the host's own atoms diffusing along the Σ9 (114)[1-10] symmetric tilt boundary of Cu (fcc), in which the moving element changes", "Diffusion of Pd along grain boundaries of Cu (fcc), in which the boundary changes", "Diffusion of Pd along the Σ9 (114)[1-10] symmetric tilt boundary of metals, in which the host changes"], "method": "Plane-wave PAW r²SCAN, at a cutoff of 450 eV, with no spin–orbit coupling, zero-point energy, tunnelling or entropy. The periodic cell has 216 sites and one defect, 10.1 Å from its images. Its size is fixed, as are the atoms at its second boundary, 11.5 Å away. The perfect crystal's cell has 108 sites, and meshes that are about as dense. A learned potential proposed the defect's forms and the hops between them, some of several atoms at once, within about 4.5 Å of the boundary. An optimiser of ours then relaxed on r²SCAN's forces the forms that might be lowest, and the forms and saddles of the lowest routes, aiming at 0.03 eV/Å, on 4 k-points and with a Gaussian smearing of 0.25 eV. Those runs had no spin. It passed by those of the host's hops that the potential, corrected by the case's DFT results, put about 0.3 eV or more under their route's top. Hops in which atoms pass from site to site in a ring round the cell were left out. Each relaxed hop was traced from end to end, in steps that move no atom by more than about 1 Å, so a short one may have no points but its ends and its top. No frequencies were calculated. Each energy is a single point on 24 k-points, with a search for lower electronic states, extrapolated from a smearing of 0.15 eV. There the program solves a few k-points and interpolates to the rest, and the search's trials take a coarser mesh. The other methods are such single points on r²SCAN's deciding structures, on 24 k-points, scaled to their own volume of Cu: PBEsol (360 eV, lengths × 0.9964) and RPBE (360 eV, lengths × 1.0269). Lengths, charges and moments are r²SCAN's. A route is a chain of hops that carries Pd on without end, at least partly along the named direction, and its migration barrier is its highest point over that defect's lowest form. A guest and its vacancy or extra atom travel together, within about half the cell's width, so routes on which they part are left out. Each activation energy counts from the lowest state in its own cell, so where the boundary binds the mover it can have a higher one than the crystal and still carry more. An activation energy adds the cost of forming that defect from the lowest state of Pd in the same cell, with the host's atoms taken from or given to the perfect crystal.", "known_errors": "In random cases without a gap, a second search, twice as hard and on another potential, changed the easiest direction's value by 0.03 eV on average (2% of the mean value), and by over 0.1 eV in 4 of 32, and the other direction's by 0.02 eV on average (1% of the mean value), and by over 0.1 eV in 3 of 32. In tests, mostly of metals' grain boundaries, a new search in a cell of about twice the area changed the easiest direction's value by 0.15 eV on average (8% of the mean value), and by over 0.1 eV in 7 of 12, and the other direction's by 0.13 eV on average (6% of the mean value), and by over 0.1 eV in 3 of 11. One ordered boundary or interface at 0 K isn't a real one, which is more disordered and has many routes.", "lab_check": "This sort missed its lab check, of activation energies in metals. Differences between guests in one metal were off by 0.41 eV, or 148% of their measured size. Differences between metals' self-diffusion were off by 0.50 eV, or 54% of their measured size. Most guests' measurements are of the triple product, which includes segregation, and were compared with the route's top over the guest in the perfect crystal. The median of three of our higher-energy boundaries stood for a polycrystal. Each was taken in its easiest direction, though a real polycrystal needs the harder ones too.", "clean_boundary": {"method": "r²SCAN", "crystal": "fcc", "sigma": 9, "disorientation_deg": 38.94, "energy_J_m2": 0.664, "excess_volume_A": 0.12, "work_of_separation_J_m2": 3.12, "roomiest_hole_radius_A": 1.9, "roomiest_hole_radius_in_the_bulk_A": 1.79, "repeat_in_coincidence_cells": 1, "found_by": "A search of 12,279 trials on interatomic potentials, ranked by the learned PET-MAD, varied the grains' slide, the boundary's number of atoms and its repeat, at the crystal's composition. r²SCAN relaxed the lowest candidates, and this is the lowest of those that ended soundly, or the simplest that ties with it."}, "doubts": ["Some of these results are doubtful; see the notes after them."], "in_the_perfect_crystal": [{"defect": "Pd on a site", "searched": {"PET-MAD": {"starts": 5, "forms": 1}, "r²SCAN": {"forms": 1}}, "forms": [{"form": "A", "Pd": {"neighbours_A": {"Cu": [2.57, 2.57, 2.57, 2.57, 2.57, 2.57, 2.57, 2.57, 2.57, 2.57, 2.57, 2.58]}, "next_atom_beyond_those_A": 3.57, "Voronoi_volume_A3": 12.0, "from_the_nearest_Cu_site_A": 0.0, "Bader_charge_e": -0.41}, "over_the_lowest_form_eV": {"r²SCAN": 0.0}}], "lowest_form_over_the_lowest_state_of_Pd_here_eV": {"r²SCAN": 0.0, "PBEsol": 0.0, "RPBE": 0.0}}, {"defect": "Pd in place of Cu, with one Cu vacancy", "searched": {"PET-MAD": {"starts": 20, "forms": 6, "paths": 8}, "r²SCAN": {"forms": 6, "paths": 2}}, "forms": [{"form": "A", "Pd": {"neighbours_A": {"Cu": [2.53, 2.53, 2.54, 2.54, 2.56, 2.57, 2.6, 2.6, 2.6, 2.6, 2.62]}, "next_atom_beyond_those_A": 3.48, "Voronoi_volume_A3": 13.0, "from_the_nearest_Cu_site_A": 0.09, "Bader_charge_e": -0.39}, "emptiest_Cu_site_before_it_was_emptied": {"neighbours_A": {"Cu": [2.53, 2.53, 2.53, 2.53, 2.53, 2.53, 2.53, 2.53, 2.53, 2.53, 2.53, 2.53]}, "next_atom_beyond_those_A": 3.58, "Voronoi_volume_A3": 11.4}, "nearest_atom_to_that_site_now_A": 2.44, "Pd_to_that_A": 2.44, "over_the_lowest_form_eV": {"r²SCAN": 0.0}}, {"form": "B", "Pd": {"neighbours_A": {"Cu": [2.57, 2.57, 2.57, 2.57, 2.57, 2.57, 2.57, 2.58, 2.58, 2.58, 2.58, 2.58]}, "next_atom_beyond_those_A": 3.57, "Voronoi_volume_A3": 12.1, "from_the_nearest_Cu_site_A": 0.01, "Bader_charge_e": -0.41}, "emptiest_Cu_site_before_it_was_emptied": {"neighbours_A": {"Cu": [2.53, 2.53, 2.53, 2.53, 2.53, 2.53, 2.53, 2.53, 2.53, 2.53, 2.53, 2.53]}, "next_atom_beyond_those_A": 3.58, "Voronoi_volume_A3": 11.4}, "nearest_atom_to_that_site_now_A": 2.48, "Pd_to_that_A": 6.68, "over_the_lowest_form_eV": {"r²SCAN": 0.02}}, {"form": "C", "Pd": {"neighbours_A": {"Cu": [2.56, 2.56, 2.56, 2.56, 2.57, 2.57, 2.57, 2.57, 2.57, 2.57, 2.57, 2.57]}, "next_atom_beyond_those_A": 3.57, "Voronoi_volume_A3": 12.0, "from_the_nearest_Cu_site_A": 0.01, "Bader_charge_e": -0.43}, "emptiest_Cu_site_before_it_was_emptied": {"neighbours_A": {"Cu": [2.53, 2.53, 2.53, 2.53, 2.53, 2.53, 2.53, 2.53, 2.53, 2.53, 2.53, 2.53]}, "next_atom_beyond_those_A": 3.58, "Voronoi_volume_A3": 11.4}, "nearest_atom_to_that_site_now_A": 2.5, "Pd_to_that_A": 3.57, "over_the_lowest_form_eV": {"r²SCAN": 0.04}}], "lowest_form_over_the_lowest_state_of_Pd_here_eV": {"r²SCAN": 1.12, "PBEsol": 1.23, "RPBE": 0.98}, "main_hops": [{"hop": 1, "between_forms": ["A", "A"], "atoms_that_move_A": [["Pd", 2.36]], "Pd_at_the_top": {"neighbours_A": {"Cu": [2.42, 2.42, 2.42, 2.42, 2.74, 2.74, 2.74, 2.74]}, "next_atom_beyond_those_A": 3.29, "Voronoi_volume_A3": 15.0, "Bader_charge_e": -0.29}, "top_over_its_two_ends_eV": {"r²SCAN": [0.95, 0.95]}, "top_over_the_lowest_form_eV": {"r²SCAN": 0.95}}], "lowest_route_in_any_direction": {"hops_in_a_repeat": 5, "repeat_A": 2.53, "highest_hop": 1, "migration_barrier_eV": {"r²SCAN": 0.95, "PBEsol": 0.98, "RPBE": 0.84}}}, {"defect": "Pd as an interstitial, or on a site beside an interstitial Cu atom", "not_calculated": "The learned potential put this defect's forms, and any routes that it found, over 1 eV above another's."}], "at_the_boundary": [{"defect": "Pd on a site", "searched": {"PET-MAD": {"starts": 27, "forms": 11}, "r²SCAN": {"forms": 1}}, "forms": [{"form": "A", "Pd": {"height_A": 2.0, "neighbours_A": {"Cu": [2.58, 2.58, 2.65, 2.67, 2.67, 2.68, 2.69, 2.69, 2.7, 2.7, 2.7, 2.71, 2.73]}, "next_atom_beyond_those_A": 3.63, "Voronoi_volume_A3": 13.2, "from_the_nearest_Cu_site_A": 0.02, "Bader_charge_e": -0.36}, "over_the_lowest_form_eV": {"r²SCAN": 0.0}}], "lowest_form_over_the_lowest_state_of_Pd_here_eV": {"r²SCAN": 0.0, "PBEsol": 0.0, "RPBE": 0.0}}, {"defect": "Pd in place of Cu, with one Cu vacancy", "searched": {"PET-MAD": {"starts": 275, "forms": 262, "paths": 532}, "r²SCAN": {"forms": 24, "paths": 15, "further_tops_looked_at": 5}}, "forms": [{"form": "A", "Pd": {"height_A": 1.99, "neighbours_A": {"Cu": [2.58, 2.58, 2.65, 2.69, 2.69, 2.69, 2.69, 2.7, 2.7, 2.7, 2.71, 2.71, 2.71]}, "next_atom_beyond_those_A": 3.64, "Voronoi_volume_A3": 13.2, "from_the_nearest_Cu_site_A": 0.04, "Bader_charge_e": -0.35}, "emptiest_Cu_site_before_it_was_emptied": {"height_A": 0.6, "neighbours_A": {"Cu": [2.43, 2.43, 2.44, 2.46, 2.47, 2.47, 2.53, 2.53, 2.53, 2.53, 2.74]}, "next_atom_beyond_those_A": 3.39, "Voronoi_volume_A3": 11.6}, "nearest_atom_to_that_site_now_A": 2.33, "Pd_to_that_A": 4.97, "over_the_lowest_form_eV": {"r²SCAN": 0.0}}, {"form": "B", "Pd": {"height_A": 2.0, "neighbours_A": {"Cu": [2.57, 2.59, 2.65, 2.66, 2.69, 2.69, 2.69, 2.7, 2.7, 2.7, 2.71, 2.72, 2.73]}, "next_atom_beyond_those_A": 3.61, "Voronoi_volume_A3": 13.2, "from_the_nearest_Cu_site_A": 0.06, "Bader_charge_e": -0.35}, "emptiest_Cu_site_before_it_was_emptied": {"height_A": 2.15, "neighbours_A": {"Cu": [2.44, 2.44, 2.45, 2.49, 2.49, 2.51, 2.51, 2.53, 2.53, 2.53, 2.53]}, "next_atom_beyond_those_A": 3.38, "Voronoi_volume_A3": 11.5}, "nearest_atom_to_that_site_now_A": 2.28, "Pd_to_that_A": 4.39, "over_the_lowest_form_eV": {"r²SCAN": 0.02}}, {"form": "C", "Pd": {"height_A": 2.03, "neighbours_A": {"Cu": [2.57, 2.58, 2.62, 2.64, 2.64, 2.65, 2.65, 2.67, 2.68, 2.68, 2.69, 2.69]}, "next_atom_beyond_those_A": 3.61, "Voronoi_volume_A3": 13.3, "from_the_nearest_Cu_site_A": 0.02, "Bader_charge_e": -0.38}, "emptiest_Cu_site_before_it_was_emptied": {"height_A": 0.6, "neighbours_A": {"Cu": [2.43, 2.43, 2.44, 2.46, 2.47, 2.47, 2.53, 2.53, 2.53, 2.53, 2.74]}, "next_atom_beyond_those_A": 3.39, "Voronoi_volume_A3": 11.6}, "nearest_atom_to_that_site_now_A": 2.35, "Pd_to_that_A": 2.75, "over_the_lowest_form_eV": {"r²SCAN": 0.04}}, {"form": "D", "Pd": {"height_A": 0.9, "neighbours_A": {"Cu": [2.46, 2.49, 2.59, 2.6, 2.63, 2.64, 2.64, 2.65, 2.67, 2.68, 2.74, 3.12]}, "next_atom_beyond_those_A": 3.54, "Voronoi_volume_A3": 13.7, "from_the_nearest_Cu_site_A": 0.2, "Bader_charge_e": -0.36}, "emptiest_Cu_site_before_it_was_emptied": {"height_A": 0.6, "neighbours_A": {"Cu": [2.43, 2.43, 2.44, 2.46, 2.47, 2.47, 2.53, 2.53, 2.53, 2.53, 2.74]}, "next_atom_beyond_those_A": 3.39, "Voronoi_volume_A3": 11.6}, "nearest_atom_to_that_site_now_A": 2.24, "Pd_to_that_A": 2.24, "over_the_lowest_form_eV": {"r²SCAN": 0.18}}, {"form": "E", "Pd": {"height_A": 2.0, "neighbours_A": {"Cu": [2.65, 2.65, 2.66, 2.66, 2.67, 2.67, 2.68, 2.71, 2.72, 2.72, 2.74, 2.74]}, "next_atom_beyond_those_A": 3.54, "Voronoi_volume_A3": 14.9, "from_the_nearest_Cu_site_A": 0.12, "Bader_charge_e": -0.31}, "emptiest_Cu_site_before_it_was_emptied": {"height_A": 2.01, "neighbours_A": {"Cu": [2.53, 2.53, 2.62, 2.64, 2.65, 2.65, 2.65, 2.65, 2.66, 2.66, 2.68, 2.68, 2.74]}, "next_atom_beyond_those_A": 3.64, "Voronoi_volume_A3": 12.6}, "nearest_atom_to_that_site_now_A": 2.41, "Pd_to_that_A": 2.41, "over_the_lowest_form_eV": {"r²SCAN": 0.37}}, {"form": "F", "Pd": {"height_A": 2.11, "neighbours_A": {"Cu": [2.52, 2.53, 2.54, 2.55, 2.55, 2.55, 2.55, 2.56, 2.57, 2.57, 2.58]}, "next_atom_beyond_those_A": 3.36, "Voronoi_volume_A3": 12.3, "from_the_nearest_Cu_site_A": 0.05, "Bader_charge_e": -0.39}, "emptiest_Cu_site_before_it_was_emptied": {"height_A": 0.6, "neighbours_A": {"Cu": [2.43, 2.43, 2.44, 2.46, 2.47, 2.47, 2.53, 2.53, 2.53, 2.53, 2.74]}, "next_atom_beyond_those_A": 3.39, "Voronoi_volume_A3": 11.6}, "nearest_atom_to_that_site_now_A": 2.26, "Pd_to_that_A": 4.55, "over_the_lowest_form_eV": {"r²SCAN": 0.38}}, {"form": "G", "Pd": {"height_A": 0.47, "neighbours_A": {"Cu": [2.44, 2.48, 2.52, 2.55, 2.57, 2.58, 2.59, 2.6, 2.64, 2.71]}, "next_atom_beyond_those_A": 3.21, "Voronoi_volume_A3": 13.8, "from_the_nearest_Cu_site_A": 0.21, "Bader_charge_e": -0.36}, "emptiest_Cu_site_before_it_was_emptied": {"height_A": 1.02, "neighbours_A": {"Cu": [2.43, 2.43, 2.44, 2.5, 2.5, 2.53, 2.53, 2.62, 2.62, 2.65, 2.65, 2.68]}, "next_atom_beyond_those_A": 3.46, "Voronoi_volume_A3": 11.6}, "nearest_atom_to_that_site_now_A": 2.22, "Pd_to_that_A": 2.22, "over_the_lowest_form_eV": {"r²SCAN": 0.41}}, {"form": "H", "Pd": {"height_A": 2.14, "neighbours_A": {"Cu": [2.5, 2.5, 2.51, 2.52, 2.55, 2.56, 2.56, 2.57, 2.57, 2.57, 2.59]}, "next_atom_beyond_those_A": 3.37, "Voronoi_volume_A3": 12.2, "from_the_nearest_Cu_site_A": 0.02, "Bader_charge_e": -0.41}, "emptiest_Cu_site_before_it_was_emptied": {"height_A": 1.02, "neighbours_A": {"Cu": [2.43, 2.43, 2.44, 2.5, 2.5, 2.53, 2.53, 2.62, 2.62, 2.65, 2.65, 2.68]}, "next_atom_beyond_those_A": 3.46, "Voronoi_volume_A3": 11.6}, "nearest_atom_to_that_site_now_A": 2.32, "Pd_to_that_A": 3.5, "over_the_lowest_form_eV": {"r²SCAN": 0.53}}], "lowest_form_over_the_lowest_state_of_Pd_here_eV": {"r²SCAN": 0.88, "PBEsol": 0.98, "RPBE": 0.76}, "main_hops": [{"hop": 1, "between_forms": ["one that isn't listed", "E"], "atoms_that_move_A": [["Cu", 2.77]], "Cu_at_the_top": {"height_A": 0.37, "neighbours_A": {"Cu": [2.37, 2.38, 2.38, 2.38, 2.58, 2.6, 2.85, 2.88], "Pd": [2.83]}, "next_atom_beyond_those_A": 3.15, "Voronoi_volume_A3": 14.5, "Bader_charge_e": 0.07}, "top_over_the_lowest_form_eV": {"r²SCAN": 0.82}}, {"hop": 2, "between_forms": ["E", "E"], "atoms_that_move_A": [["Pd", 2.3]], "Pd_at_the_top": {"height_A": 1.89, "neighbours_A": {"Cu": [2.52, 2.53, 2.58, 2.59, 2.81, 2.82, 2.83, 2.83, 2.85, 2.86]}, "next_atom_beyond_those_A": 3.41, "Voronoi_volume_A3": 16.6, "Bader_charge_e": -0.23}, "top_over_its_two_ends_eV": {"r²SCAN": [0.46, 0.46]}, "top_over_the_lowest_form_eV": {"r²SCAN": 0.83}}, {"hop": 3, "between_forms": ["D", "G"], "atoms_that_move_A": [["Pd", 2.03]], "Pd_at_the_top": {"height_A": 0.23, "neighbours_A": {"Cu": [2.4, 2.43, 2.54, 2.55, 2.62, 2.82, 2.87, 2.93, 3.02]}, "next_atom_beyond_those_A": 3.02, "Voronoi_volume_A3": 15.2, "Bader_charge_e": -0.29}, "top_over_its_two_ends_eV": {"r²SCAN": [0.65, 0.42]}, "top_over_the_lowest_form_eV": {"r²SCAN": 0.83}}, {"hop": 4, "between_forms": ["one that isn't listed", "one that isn't listed"], "atoms_that_move_A": [["Cu", 2.28]], "Cu_at_the_top": {"height_A": 1.43, "neighbours_A": {"Cu": [2.27, 2.35, 2.41]}, "next_atom_beyond_those_A": 2.67, "Voronoi_volume_A3": 14.8, "Bader_charge_e": 0.14}, "top_over_the_lowest_form_eV": {"r²SCAN": 0.93}}, {"hop": 5, "between_forms": ["one that isn't listed", "G"], "atoms_that_move_A": [["Cu", 2.47]], "Cu_at_the_top": {"height_A": 0.87, "neighbours_A": {"Cu": [2.29, 2.36, 2.36, 2.49, 2.55, 2.61, 2.72, 2.83]}, "next_atom_beyond_those_A": 3.11, "Voronoi_volume_A3": 14.3, "Bader_charge_e": 0.08}, "top_over_the_lowest_form_eV": {"r²SCAN": 0.96}}, {"hop": 6, "between_forms": ["one that isn't listed", "one that isn't listed"], "atoms_that_move_A": [["Cu", 2.21]], "Cu_at_the_top": {"height_A": 0.26, "neighbours_A": {"Cu": [2.31, 2.33, 2.46, 2.47, 2.58, 2.76, 2.89]}, "next_atom_beyond_those_A": 2.97, "Voronoi_volume_A3": 14.7, "Bader_charge_e": 0.1}, "top_over_the_lowest_form_eV": {"r²SCAN": 0.99}}, {"hop": 7, "between_forms": ["H", "F"], "atoms_that_move_A": [["Cu", 2.25]], "Cu_at_the_top": {"height_A": 0.2, "neighbours_A": {"Cu": [2.29, 2.32, 2.46, 2.49, 2.55]}, "next_atom_beyond_those_A": 2.81, "Voronoi_volume_A3": 14.5, "Bader_charge_e": 0.09}, "top_over_its_two_ends_eV": {"r²SCAN": [0.48, 0.63]}, "top_over_the_lowest_form_eV": {"r²SCAN": 1.01}}], "lowest_route_along_[1-10]": {"hops_in_a_repeat": 5, "repeat_A": {"[1-10]": 2.53, "[22-1]": 0.0}, "highest_hop": 2, "migration_barrier_eV": {"r²SCAN": 0.83, "PBEsol": 0.89, "RPBE": 0.73}}, "lowest_route_along_[22-1]": {"hops_in_a_repeat": 32, "repeat_A": {"[1-10]": 2.53, "[22-1]": 10.73}, "highest_hop": 7, "migration_barrier_eV": {"r²SCAN": 1.01, "PBEsol": 1.02, "RPBE": 0.83}}}, {"defect": "Pd as an interstitial, or on a site beside an interstitial Cu atom", "searched": {"PET-MAD": {"starts": 168, "forms": 45, "paths": 272}, "r²SCAN": {"forms": 10, "paths": 8, "further_tops_looked_at": 6}}, "forms": [{"form": "A", "Pd": {"height_A": 1.97, "neighbours_A": {"Cu": [2.51, 2.53, 2.62, 2.67, 2.67, 2.7, 2.71, 2.72, 2.73, 2.74, 2.74, 2.8, 2.83]}, "next_atom_beyond_those_A": 3.58, "Voronoi_volume_A3": 13.3, "from_the_nearest_Cu_site_A": 0.05, "Bader_charge_e": -0.34}, "Cu_atom_farthest_off_a_site": {"height_A": 0.48, "neighbours_A": {"Cu": [2.18, 2.27, 2.27, 2.4, 2.4, 2.47, 2.52, 2.52, 2.66, 2.66, 2.88]}, "next_atom_beyond_those_A": 3.31, "Voronoi_volume_A3": 10.6, "from_the_nearest_Cu_site_A": 1.14}, "Pd_to_that_A": 5.07, "host_atoms_well_off_their_sites": 2, "over_the_lowest_form_eV": {"r²SCAN": 0.0}}, {"form": "B", "Pd": {"height_A": 2.05, "neighbours_A": {"Cu": [2.52, 2.52, 2.63, 2.66, 2.66, 2.67, 2.67, 2.67, 2.7, 2.7, 2.75, 2.75, 2.79]}, "next_atom_beyond_those_A": 3.59, "Voronoi_volume_A3": 13.0, "from_the_nearest_Cu_site_A": 0.04, "Bader_charge_e": -0.36}, "Cu_atom_farthest_off_a_site": {"height_A": 0.47, "neighbours_A": {"Cu": [2.18, 2.27, 2.27, 2.39, 2.39, 2.5, 2.5, 2.51, 2.68, 2.69, 2.88]}, "next_atom_beyond_those_A": 3.28, "Voronoi_volume_A3": 10.7, "from_the_nearest_Cu_site_A": 1.11}, "Pd_to_that_A": 6.16, "host_atoms_well_off_their_sites": 2, "over_the_lowest_form_eV": {"r²SCAN": 0.02}}, {"form": "C", "Pd": {"height_A": 2.23, "neighbours_A": {"Cu": [2.37, 2.5, 2.52, 2.53, 2.62, 2.64, 2.68, 2.72, 2.76, 2.77, 2.89, 2.89, 2.97]}, "next_atom_beyond_those_A": 3.3, "Voronoi_volume_A3": 12.9, "from_the_nearest_Cu_site_A": 0.35, "Bader_charge_e": -0.36}, "Cu_atom_farthest_off_a_site": {"height_A": 0.47, "neighbours_A": {"Cu": [2.17, 2.25, 2.28, 2.39, 2.43, 2.45, 2.47, 2.56, 2.61, 2.77, 2.86]}, "next_atom_beyond_those_A": 3.3, "Voronoi_volume_A3": 10.6, "from_the_nearest_Cu_site_A": 1.18}, "Pd_to_that_A": 3.92, "host_atoms_well_off_their_sites": 2, "over_the_lowest_form_eV": {"r²SCAN": 0.24}}, {"form": "D", "Pd": {"height_A": 1.27, "neighbours_A": {"Cu": [2.39, 2.46, 2.46, 2.48, 2.52, 2.52, 2.55, 2.55, 2.72, 2.72, 2.92, 2.92]}, "next_atom_beyond_those_A": 3.22, "Voronoi_volume_A3": 12.1, "from_the_nearest_Cu_site_A": 0.57, "Bader_charge_e": -0.41}, "Cu_atom_farthest_off_a_site": {"height_A": 0.91, "neighbours_A": {"Cu": [2.18, 2.21, 2.24, 2.35, 2.38, 2.5, 2.54, 2.56, 2.72]}, "next_atom_beyond_those_A": 2.88, "Voronoi_volume_A3": 10.6, "from_the_nearest_Cu_site_A": 1.18}, "Pd_to_that_A": 4.19, "host_atoms_well_off_their_sites": 2, "over_the_lowest_form_eV": {"r²SCAN": 0.5}}], "lowest_form_over_the_lowest_state_of_Pd_here_eV": {"r²SCAN": 1.78, "PBEsol": 1.86, "RPBE": 1.57}, "main_hops": [{"hop": 1, "between_forms": ["A", "C"], "atoms_that_move_A": [["Cu", 2.34], ["Cu", 1.04], ["Cu", 1.0]], "Cu_at_the_top": {"height_A": 0.96, "neighbours_A": {"Cu": [2.13, 2.18, 2.38, 2.4, 2.41, 2.45, 2.69], "Pd": [2.61]}, "next_atom_beyond_those_A": 2.75, "Voronoi_volume_A3": 11.1, "Bader_charge_e": -0.04}, "top_over_its_two_ends_eV": {"r²SCAN": [0.43, 0.19]}, "top_over_the_lowest_form_eV": {"r²SCAN": 0.43}}, {"hop": 2, "between_forms": ["C", "C"], "atoms_that_move_A": [["Cu", 2.34], ["Cu", 1.14], ["Cu", 1.14]], "Cu_at_the_top": {"height_A": 0.62, "neighbours_A": {"Cu": [2.16, 2.3, 2.31, 2.32, 2.35, 2.56, 2.57, 2.57, 2.59, 2.81, 2.83]}, "next_atom_beyond_those_A": 3.29, "Voronoi_volume_A3": 10.8, "Bader_charge_e": -0.04}, "top_over_its_two_ends_eV": {"r²SCAN": [0.2, 0.2]}, "top_over_the_lowest_form_eV": {"r²SCAN": 0.44}}, {"hop": 3, "between_forms": ["A", "C"], "atoms_that_move_A": [["Cu", 2.34], ["Pd", 2.32], ["Cu", 2.0], ["Cu", 1.8], ["Cu", 1.07], ["Cu", 1.0]], "Pd_at_the_top": {"height_A": 1.99, "neighbours_A": {"Cu": [2.39, 2.44, 2.54, 2.55, 2.61, 2.69, 2.77, 2.79, 2.85, 2.89, 2.95, 2.96]}, "next_atom_beyond_those_A": 3.14, "Voronoi_volume_A3": 13.7, "Bader_charge_e": -0.32}, "top_over_its_two_ends_eV": {"r²SCAN": [0.51, 0.27]}, "top_over_the_lowest_form_eV": {"r²SCAN": 0.51}}, {"hop": 4, "between_forms": ["one that isn't listed", "one that isn't listed"], "atoms_that_move_A": [["Cu", 2.01], ["Pd", 1.76], ["Cu", 1.28], ["Cu", 1.16]], "Pd_at_the_top": {"height_A": 0.71, "neighbours_A": {"Cu": [2.34, 2.4, 2.47, 2.49, 2.5, 2.56, 2.56, 2.61, 2.73, 2.78, 2.84]}, "next_atom_beyond_those_A": 2.98, "Voronoi_volume_A3": 12.1, "Bader_charge_e": -0.41}, "top_over_the_lowest_form_eV": {"r²SCAN": 1.03}}, {"hop": 5, "between_forms": ["D", "C"], "atoms_that_move_A": [["Cu", 2.17], ["Pd", 2.07], ["Cu", 1.81], ["Cu", 1.35], ["Cu", 1.06], ["Cu", 0.83]], "Pd_at_the_top": {"height_A": 1.65, "neighbours_A": {"Cu": [2.29, 2.34, 2.36, 2.57, 2.6, 2.63, 2.65, 2.68, 2.69]}, "next_atom_beyond_those_A": 2.93, "Voronoi_volume_A3": 12.6, "Bader_charge_e": -0.4}, "top_over_its_two_ends_eV": {"r²SCAN": [0.6, 0.86]}, "top_over_the_lowest_form_eV": {"r²SCAN": 1.1}}], "lowest_route_along_[1-10]": {"hops_in_a_repeat": 3, "repeat_A": {"[1-10]": 2.53, "[22-1]": 0.0}, "highest_hop": 3, "migration_barrier_eV": {"r²SCAN": 0.51, "PBEsol": 0.55, "RPBE": 0.45}}, "lowest_route_along_[22-1]": {"hops_in_a_repeat": 16, "repeat_A": {"[1-10]": 2.53, "[22-1]": 10.73}, "highest_hop": 5, "migration_barrier_eV": {"r²SCAN": 1.1, "PBEsol": 1.16, "RPBE": 0.94}}}], "result": {"in the perfect crystal": {"carried_in_r²SCAN_by": "Pd in place of Cu, with one Cu vacancy", "activation_energy_eV": {"r²SCAN": 2.07, "PBEsol": 2.2, "RPBE": 1.82}}, "along [1-10]": {"carried_in_r²SCAN_by": "Pd in place of Cu, with one Cu vacancy", "activation_energy_eV": {"r²SCAN": 1.71, "PBEsol": 1.86, "RPBE": 1.49}}, "along [22-1]": {"carried_in_r²SCAN_by": "Pd in place of Cu, with one Cu vacancy", "activation_energy_eV": {"r²SCAN": 1.89, "PBEsol": 2.0, "RPBE": 1.59}}, "segregation_energy_eV_negative_if_bound": {"r²SCAN": -0.33, "PBEsol": -0.32, "RPBE": -0.25}, "easiest_top_over_the_lowest_state_in_the_perfect_crystal_eV": {"r²SCAN": 1.38, "PBEsol": 1.54, "RPBE": 1.24}, "easiest_direction_less_the_perfect_crystal_eV": {"r²SCAN": -0.36, "PBEsol": -0.34, "RPBE": -0.33}, "agreement": "The methods agree on the sign. In r²SCAN, PBEsol and RPBE the activation energy is lower along the boundary. They span 0.03 eV, or 8% of the largest.", "with_the_segregation_energy_counted": {"about": "That difference plus the segregation energy is the change in the activation energy of the flux of Pd, while it's dilute and in equilibrium with the perfect crystal. A strongly bound one soon fills its sites, and then gains less.", "easiest_direction_less_the_perfect_crystal_eV": {"r²SCAN": -0.69, "PBEsol": -0.66, "RPBE": -0.58}, "agreement": "The methods agree on the sign. In r²SCAN, PBEsol and RPBE that flux has a lower activation energy along the boundary. They span 0.11 eV, or 16% of the largest."}, "log10_rates": {"about": "The common logarithm of (kT/h) exp(−E/kT), per second, with that activation energy as E. The prefactor is assumed, and entropies and correlation are left out, so it may be off by a few powers of ten.", "at_100_C": {"easiest direction": {"r²SCAN": -10.2, "PBEsol": -12.2, "RPBE": -7.2, "spread": 5.0}, "perfect crystal": {"r²SCAN": -15.1, "PBEsol": -16.8, "RPBE": -11.7, "spread": 5.1}}, "at_400_C": {"easiest direction": {"r²SCAN": 0.3, "PBEsol": -0.8, "RPBE": 2.0, "spread": 2.8}, "perfect crystal": {"r²SCAN": -2.4, "PBEsol": -3.3, "RPBE": -0.5, "spread": 2.8}}}}, "structures": {"of": "Pd in place of Cu, with one Cu vacancy, at the boundary, relaxed in r²SCAN", "cell_A": [[10.1135, 0.0, 0.0], [5.0567, 10.727, 0.0], [0.0, 0.0, 22.9923]], "boundary_at_z_A": 11.5, "symbols": "Cu Cu Cu Cu Cu Cu Cu Cu Cu Cu Cu Cu Cu Cu Cu Cu Cu Cu Cu Cu Cu Cu Cu Cu Cu Cu Cu Cu Cu Cu Cu Cu Cu Cu Cu Cu Cu Cu Cu Cu Cu Cu Cu Cu Cu Cu Cu Cu Cu Cu Cu Cu Cu Cu Cu Cu Cu Cu Cu Cu Cu Cu Cu Cu Cu Cu Cu Cu Cu Cu Cu Cu Cu Cu Cu Cu Cu Cu Cu Cu Cu Cu Cu Cu Cu Cu Cu Cu Cu Cu Cu Cu Cu Cu Cu Cu Cu Cu Cu Cu Cu Cu Cu Cu Cu Cu Cu Cu Cu Cu Cu Cu Cu Cu Cu Cu Cu Cu Cu Cu Cu Cu Cu Cu Cu Cu Cu Cu Cu Cu Cu Cu Cu Cu Cu Cu Cu Cu Cu Cu Cu Cu Cu Cu Cu Cu Cu Cu Cu Cu Cu Cu Cu Cu Cu Cu Cu Cu Cu Cu Cu Cu Cu Cu Cu Cu Cu Cu Cu Cu Cu Cu Cu Cu Cu Cu Cu Cu Cu Cu Cu Cu Cu Cu Cu Cu Cu Cu Cu Cu Cu Cu Cu Cu Cu Cu Cu Cu Cu Cu Cu Cu Cu Cu Cu Cu Cu Cu Cu Cu Cu Cu Cu Cu Pd", "lowest_form_A": [[0.63, 7.99, 0.04], [0.63, 4.64, 0.6], [0.63, 0.58, 1.02], [1.9, 6.6, 1.58], [0.63, 1.24, 21.41], [1.9, 5.94, 21.98], [1.9, 10.0, 22.39], [1.9, 2.62, 22.96], [3.16, 7.99, 0.04], [3.16, 4.64, 0.6], [3.16, 0.58, 1.02], [4.42, 6.6, 1.58], [3.16, 1.24, 21.41], [4.42, 5.94, 21.98], [4.42, 10.0, 22.39], [4.42, 2.62, 22.96], [5.69, 7.99, 0.04], [5.69, 4.64, 0.6], [5.69, 0.58, 1.02], [6.95, 6.6, 1.58], [5.69, 1.24, 21.41], [6.95, 5.94, 21.98], [6.95, 10.0, 22.39], [6.95, 2.62, 22.96], [8.22, 7.99, 0.04], [8.22, 4.64, 0.6], [8.22, 0.58, 1.02], [9.48, 6.6, 1.58], [8.22, 1.24, 21.41], [9.48, 5.94, 21.98], [9.48, 10.0, 22.39], [9.48, 2.62, 22.96], [1.9, 9.21, 2.02], [0.63, 2.74, 2.15], [0.63, 5.03, 3.03], [1.9, 0.83, 3.16], [0.63, 7.46, 3.58], [1.9, 3.25, 4.23], [0.63, 9.75, 4.31], [1.9, 5.72, 5.05], [0.63, 1.4, 5.26], [1.9, 8.03, 5.75], [0.63, 3.94, 6.25], [1.89, 10.35, 6.46], [0.63, 6.31, 7.18], [1.9, 2.08, 7.28], [0.63, 8.62, 7.92], [1.9, 4.48, 8.34], [0.64, 0.3, 8.46], [0.64, 2.58, 9.36], [1.89, 9.52, 9.93], [0.64, 4.72, 10.52], [0.64, 0.68, 10.88], [0.63, 8.14, 11.49], [1.91, 2.67, 11.56], [1.91, 6.09, 12.11], [1.86, 10.23, 12.47], [0.64, 4.12, 13.07], [0.64, 1.51, 13.53], [1.9, 8.02, 13.64], [1.91, 5.7, 14.5], [0.64, 9.92, 14.64], [1.9, 3.27, 15.07], [0.64, 7.47, 15.71], [1.9, 0.97, 15.81], [0.64, 5.0, 16.52], [1.9, 9.32, 16.74], [0.63, 2.69, 17.24], [1.9, 6.78, 17.74], [0.63, 0.37, 17.95], [1.9, 4.4, 18.68], [0.63, 8.63, 18.77], [1.9, 2.11, 19.42], [0.63, 6.2, 19.83], [1.9, 10.4, 19.97], [1.9, 8.11, 20.85], [0.63, 3.85, 20.98], [4.42, 9.21, 2.02], [3.16, 2.74, 2.14], [3.16, 5.03, 3.03], [4.42, 0.83, 3.16], [3.16, 7.46, 3.58], [4.42, 3.26, 4.22], [3.16, 9.75, 4.31], [4.43, 5.72, 5.04], [3.17, 1.4, 5.26], [4.43, 8.03, 5.75], [3.17, 3.93, 6.25], [4.42, 10.34, 6.44], [3.18, 6.3, 7.18], [4.44, 2.09, 7.3], [3.17, 8.62, 7.9], [4.44, 4.49, 8.36], [3.17, 0.3, 8.46], [3.18, 2.58, 9.37], [4.49, 6.84, 9.5], [4.43, 9.46, 9.89], [3.18, 4.7, 10.52], [3.17, 0.67, 10.86], [3.16, 8.15, 11.5], [4.45, 2.6, 11.58], [4.43, 6.1, 12.08], [4.42, 10.16, 12.52], [3.18, 4.11, 13.06], [3.17, 1.51, 13.53], [4.43, 7.99, 13.65], [4.43, 5.69, 14.5], [3.16, 9.91, 14.65], [4.43, 3.27, 15.08], [3.16, 7.47, 15.71], [4.42, 0.97, 15.82], [3.16, 5.0, 16.53], [4.42, 9.32, 16.74], [3.16, 2.69, 17.25], [4.42, 6.77, 17.74], [3.16, 0.37, 17.95], [4.42, 4.4, 18.68], [3.16, 8.63, 18.76], [4.42, 2.11, 19.42], [3.16, 6.2, 19.83], [4.43, 10.4, 19.96], [4.42, 8.11, 20.84], [3.16, 3.85, 20.98], [6.95, 9.21, 2.02], [5.69, 2.74, 2.14], [5.69, 5.03, 3.02], [6.95, 0.83, 3.16], [5.69, 7.46, 3.58], [6.95, 3.26, 4.22], [5.69, 9.75, 4.3], [6.96, 5.72, 5.04], [5.69, 1.41, 5.25], [6.96, 8.03, 5.75], [5.69, 3.94, 6.25], [6.96, 10.34, 6.44], [5.7, 6.3, 7.2], [6.94, 2.09, 7.3], [5.7, 8.6, 7.91], [6.95, 4.49, 8.36], [5.69, 0.31, 8.52], [5.69, 2.53, 9.43], [6.96, 6.84, 9.5], [6.96, 9.46, 9.89], [5.7, 4.7, 10.52], [5.7, 8.13, 11.48], [6.94, 2.61, 11.57], [6.96, 6.1, 12.08], [6.97, 10.16, 12.52], [5.69, 4.11, 13.05], [5.69, 1.53, 13.58], [6.96, 7.98, 13.65], [6.96, 5.69, 14.51], [5.7, 9.9, 14.66], [6.96, 3.27, 15.08], [5.7, 7.46, 15.72], [6.96, 0.97, 15.82], [5.69, 5.0, 16.53], [6.96, 9.32, 16.74], [5.69, 2.69, 17.25], [6.96, 6.77, 17.74], [5.69, 0.37, 17.95], [6.96, 4.4, 18.68], [5.69, 8.63, 18.76], [6.95, 2.11, 19.42], [5.69, 6.2, 19.83], [6.95, 10.4, 19.96], [6.95, 8.11, 20.84], [5.69, 3.85, 20.98], [9.48, 9.21, 2.02], [8.22, 2.74, 2.15], [8.22, 5.03, 3.03], [9.48, 0.83, 3.16], [8.22, 7.46, 3.58], [9.48, 3.25, 4.23], [8.22, 9.75, 4.31], [9.48, 5.72, 5.05], [8.21, 1.4, 5.26], [9.48, 8.03, 5.75], [8.22, 3.94, 6.26], [9.49, 10.35, 6.46], [8.21, 6.3, 7.2], [9.48, 2.09, 7.28], [8.22, 8.6, 7.91], [9.49, 4.51, 8.36], [8.22, 0.31, 8.46], [8.21, 2.59, 9.37], [9.44, 6.86, 9.5], [9.5, 9.48, 9.91], [8.22, 4.74, 10.51], [8.24, 0.69, 10.86], [8.23, 8.13, 11.48], [9.48, 2.69, 11.55], [9.48, 6.1, 12.08], [9.53, 10.22, 12.47], [8.21, 4.12, 13.06], [8.22, 1.51, 13.52], [9.49, 8.01, 13.63], [9.49, 5.7, 14.5], [8.23, 9.9, 14.65], [9.48, 3.27, 15.07], [8.22, 7.47, 15.71], [9.48, 0.97, 15.8], [8.22, 5.0, 16.53], [9.49, 9.32, 16.74], [8.22, 2.69, 17.24], [9.48, 6.78, 17.74], [8.22, 0.37, 17.95], [9.48, 4.4, 18.68], [8.22, 8.63, 18.77], [9.48, 2.11, 19.42], [8.22, 6.2, 19.83], [9.48, 10.4, 19.97], [9.48, 8.11, 20.85], [8.22, 3.85, 20.98], [1.9, 6.86, 9.51]], "top_of_the_easiest_route_A": [[0.63, 7.99, 0.04], [0.63, 4.64, 0.6], [0.63, 0.58, 1.02], [1.9, 6.6, 1.58], [0.63, 1.24, 21.41], [1.9, 5.94, 21.98], [1.9, 10.0, 22.39], [1.9, 2.62, 22.96], [3.16, 7.99, 0.04], [3.16, 4.64, 0.6], [3.16, 0.58, 1.02], [4.42, 6.6, 1.58], [3.16, 1.24, 21.41], [4.42, 5.94, 21.98], [4.42, 10.0, 22.39], [4.42, 2.62, 22.96], [5.69, 7.99, 0.04], [5.69, 4.64, 0.6], [5.69, 0.58, 1.02], [6.95, 6.6, 1.58], [5.69, 1.24, 21.41], [6.95, 5.94, 21.98], [6.95, 10.0, 22.39], [6.95, 2.62, 22.96], [8.22, 7.99, 0.04], [8.22, 4.64, 0.6], [8.22, 0.58, 1.02], [9.48, 6.6, 1.58], [8.22, 1.24, 21.41], [9.48, 5.94, 21.98], [9.48, 10.0, 22.39], [9.48, 2.62, 22.96], [1.89, 9.21, 2.01], [0.63, 2.75, 2.15], [0.62, 5.03, 3.02], [1.9, 0.84, 3.16], [0.62, 7.46, 3.56], [1.9, 3.27, 4.23], [0.63, 9.76, 4.28], [1.89, 5.72, 5.02], [0.64, 1.42, 5.24], [1.88, 8.04, 5.71], [0.64, 3.95, 6.28], [1.89, 10.37, 6.41], [0.64, 6.31, 7.18], [1.9, 2.09, 7.28], [0.63, 8.61, 7.87], [1.93, 4.58, 8.4], [0.63, 0.3, 8.45], [0.65, 2.6, 9.36], [1.92, 9.38, 9.84], [0.65, 4.73, 10.53], [0.61, 0.64, 10.85], [0.64, 8.18, 11.51], [1.89, 2.6, 11.59], [1.94, 6.15, 12.04], [1.88, 10.24, 12.6], [0.64, 4.14, 13.05], [0.64, 1.53, 13.56], [1.88, 8.0, 13.69], [1.9, 5.7, 14.49], [0.62, 9.9, 14.7], [1.9, 3.28, 15.08], [0.63, 7.46, 15.74], [1.9, 0.98, 15.83], [0.64, 5.0, 16.53], [1.9, 9.32, 16.76], [0.63, 2.69, 17.25], [1.9, 6.77, 17.75], [0.63, 0.38, 17.96], [1.9, 4.4, 18.68], [0.63, 8.62, 18.78], [1.89, 2.11, 19.42], [0.63, 6.2, 19.84], [1.9, 10.4, 19.97], [1.9, 8.11, 20.85], [0.63, 3.85, 20.98], [4.42, 9.21, 2.01], [3.16, 2.75, 2.15], [3.16, 5.03, 3.02], [4.42, 0.84, 3.16], [3.16, 7.46, 3.56], [4.42, 3.27, 4.23], [3.16, 9.76, 4.29], [4.44, 5.72, 5.02], [3.16, 1.41, 5.25], [4.44, 8.04, 5.71], [3.16, 3.96, 6.28], [4.44, 10.37, 6.41], [3.16, 6.33, 7.08], [4.43, 2.09, 7.28], [3.16, 8.67, 7.77], [4.4, 4.58, 8.4], [3.16, 0.29, 8.44], [3.16, 2.56, 9.35], [4.41, 9.38, 9.84], [3.17, 4.54, 10.63], [3.16, 0.64, 10.85], [3.16, 8.34, 11.66], [4.44, 2.6, 11.59], [4.39, 6.15, 12.04], [4.45, 10.24, 12.6], [3.16, 4.11, 13.08], [3.16, 1.51, 13.57], [4.45, 8.0, 13.69], [4.43, 5.7, 14.49], [3.16, 9.9, 14.69], [4.43, 3.28, 15.08], [3.16, 7.46, 15.73], [4.42, 0.98, 15.83], [3.16, 5.0, 16.52], [4.43, 9.32, 16.76], [3.16, 2.7, 17.25], [4.43, 6.77, 17.75], [3.16, 0.38, 17.96], [4.42, 4.4, 18.68], [3.16, 8.62, 18.78], [4.43, 2.11, 19.42], [3.16, 6.2, 19.84], [4.42, 10.4, 19.97], [4.42, 8.11, 20.85], [3.16, 3.85, 20.98], [6.95, 9.21, 2.01], [5.69, 2.75, 2.15], [5.7, 5.03, 3.02], [6.95, 0.84, 3.16], [5.7, 7.46, 3.56], [6.95, 3.27, 4.23], [5.7, 9.76, 4.28], [6.96, 5.72, 5.04], [5.69, 1.42, 5.24], [6.96, 8.03, 5.74], [5.68, 3.95, 6.28], [6.96, 10.35, 6.42], [5.69, 6.31, 7.18], [6.96, 2.09, 7.28], [5.7, 8.61, 7.87], [6.94, 4.52, 8.37], [5.7, 0.3, 8.45], [5.68, 2.6, 9.36], [6.9, 6.86, 9.5], [6.94, 9.44, 9.87], [5.69, 4.73, 10.53], [5.72, 0.64, 10.85], [5.68, 8.18, 11.51], [6.96, 2.67, 11.55], [6.94, 6.12, 12.08], [6.96, 10.18, 12.54], [5.69, 4.14, 13.05], [5.69, 1.53, 13.56], [6.97, 8.0, 13.65], [6.96, 5.7, 14.5], [5.71, 9.9, 14.7], [6.96, 3.28, 15.06], [5.7, 7.46, 15.74], [6.96, 0.98, 15.82], [5.69, 5.0, 16.53], [6.96, 9.32, 16.77], [5.69, 2.69, 17.25], [6.96, 6.77, 17.76], [5.69, 0.38, 17.96], [6.95, 4.4, 18.68], [5.69, 8.62, 18.78], [6.95, 2.11, 19.42], [5.69, 6.2, 19.84], [6.95, 10.4, 19.97], [6.95, 8.11, 20.85], [5.69, 3.85, 20.98], [9.48, 9.21, 2.01], [8.22, 2.75, 2.15], [8.22, 5.03, 3.02], [9.48, 0.84, 3.16], [8.22, 7.46, 3.58], [9.48, 3.27, 4.24], [8.22, 9.75, 4.3], [9.48, 5.72, 5.04], [8.22, 1.42, 5.25], [9.48, 8.03, 5.74], [8.22, 3.95, 6.27], [9.48, 10.35, 6.42], [8.22, 6.3, 7.21], [9.49, 2.09, 7.28], [8.22, 8.59, 7.91], [9.5, 4.52, 8.37], [8.22, 0.31, 8.45], [8.22, 2.59, 9.37], [9.54, 6.86, 9.5], [9.5, 9.44, 9.87], [8.22, 4.77, 10.5], [8.22, 0.64, 10.88], [8.22, 8.12, 11.46], [9.48, 2.67, 11.55], [9.51, 6.12, 12.08], [9.48, 10.18, 12.54], [8.22, 4.14, 13.05], [8.22, 1.55, 13.55], [9.48, 8.0, 13.65], [9.48, 5.7, 14.5], [8.22, 9.9, 14.68], [9.48, 3.28, 15.06], [8.22, 7.47, 15.73], [9.48, 0.98, 15.82], [8.22, 5.0, 16.53], [9.48, 9.32, 16.77], [8.22, 2.69, 17.24], [9.48, 6.77, 17.76], [8.22, 0.38, 17.95], [9.48, 4.4, 18.68], [8.22, 8.62, 18.78], [9.48, 2.11, 19.42], [8.22, 6.19, 19.84], [9.48, 10.4, 19.97], [9.48, 8.11, 20.85], [8.22, 3.85, 20.98], [3.17, 6.85, 9.61]]}, "notes_on_the_results": {"doubts": ["For Pd as an interstitial, or on a site beside an interstitial Cu atom, at the boundary: the host can rebuild around it into a structure that is 0.13 eV lower in r²SCAN, at the relaxations' settings. That was set aside, so its forms here are only metastable, and a route through rebuilt ones might have a lower top.", "For Pd as an interstitial, or on a site beside an interstitial Cu atom, at the boundary: its highest hop along [1-10] moves 6 atoms at once, by 10.5 Å in all, in a cell only 10.1 Å wide, so its barrier may depend on that width.", "For Pd as an interstitial, or on a site beside an interstitial Cu atom, at the boundary: its highest hop along [22-1] moves 6 atoms at once, by 9.3 Å in all, in a cell only 10.1 Å wide, so its barrier may depend on that width."]}, "run_times": ["search for forms and paths on the learned potential PET-MAD, 16 runs (107 to 217 atoms): 1 to 4,101 s each on 8 vCPUs (AMD EPYC, AMD EPYC 9755, Intel Xeon).", "search for forms and paths on the learned potential PET-MAD, 2 runs (215 to 217 atoms): 4,318 to 7,100 s each on 16 vCPUs (AMD EPYC 9755).", "force constants on the learned potential PET-MAD, from which DFT's optimiser starts, 26 runs (215 to 217 atoms): 76 to 514 s each on 8 vCPUs (AMD EPYC 9755).", "r²SCAN relaxations of forms, paths and saddles in the DFT code, 28 runs (215 to 217 atoms): 12 to 101 s each on one H100.", "r²SCAN single point, with a search for lower electronic states, in the DFT code, 30 runs (107 to 217 atoms): 32 to 72 s each on one H100.", "PBEsol stresses of the perfect crystal, for its lattice, in the DFT code (1 atoms): 4 s on 16 vCPUs (AMD EPYC).", "PBEsol single point, with a search for lower electronic states, in the DFT code, 11 runs (215 to 217 atoms): 33 to 45 s each on one H100.", "RPBE stresses of the perfect crystal, for its lattice, in the DFT code (1 atoms): 5 s on 16 vCPUs (AMD EPYC).", "RPBE single point, with a search for lower electronic states, in the DFT code, 11 runs (215 to 217 atoms): 35 to 44 s each on one H100.", "r²SCAN single point, with a search for lower electronic states, in the DFT code (216 atoms): 57 s on one H200.", "PBEsol single point, with a search for lower electronic states, in the DFT code (216 atoms): 32 s on one H200.", "RPBE single point, with a search for lower electronic states, in the DFT code (216 atoms): 31 s on one H200.", "r²SCAN relaxations of forms, paths and saddles in the DFT code, 8 runs (107 to 108 atoms): 165 to 440 s each on 8 vCPUs (AMD EPYC, AMD EPYC 9755).", "PBEsol single point, with a search for lower electronic states, in the DFT code, 5 runs (107 to 108 atoms): 311 to 649 s each on 8 vCPUs (AMD EPYC, AMD EPYC 9755).", "RPBE single point, with a search for lower electronic states, in the DFT code, 5 runs (107 to 108 atoms): 339 to 712 s each on 8 vCPUs (AMD EPYC, AMD EPYC 9755).", "r²SCAN single point, with a search for lower electronic states, in the DFT code (108 atoms): 371 s on 16 vCPUs (AMD EPYC)."]}